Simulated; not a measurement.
{"formula": "LaRuSb2", "space_group": "P4/nmm", "property": "Bader charges", "method": {"name": "r²SCAN+rVV10, with Bader's analysis of the density", "program": "our DFT code", "known_error": "In our tests on over 100 crystals, our DFT code's and VASP's mean charges of an element differed by 0.01 e in the median, and by about 0.3 e at most, in perchlorates, where our DFT code's match a calculation with all the electrons."}, "notes": ["Sites are numbered by element in the order of the structure's list, and are given only where an element's atoms differ by 0.05 e or more.", "A Bader charge is not an oxidation state: in a salt it's usually smaller, and in an alloy it also counts how the atoms share the space.", "Our own script averages the atoms' charges, and gives any maximum of the density on a bond between two like atoms of a non-metal or metalloid to those atoms.", "Electrons between the atoms, as in an electride, count as an atom's unless the density has a maximum there.", "The values leave out spin–orbit coupling."], "values": {"mean_charges_e": {"La": 1.53, "Ru": -0.63, "Sb": -0.45}, "charges_of_unlike_sites_e": {"Sb1": -0.61, "Sb2": -0.29}, "mean_basin_volumes_Å3": {"La": 22.3, "Ru": 19.5, "Sb": 29.2}}, "structure": {"origin_choice": 2, "cell": {"a": 4.428, "c": 10.21}, "sites": [["La", "2c", 0.25, 0.25, 0.2482], ["Ru", "2a", 0.75, 0.25, 0], ["Sb", "2b", 0.75, 0.25, 0.5], ["Sb", "2c", 0.25, 0.25, 0.8644]], "relaxed_in": "r²SCAN+rVV10", "starting_structure": "a calculated one from the Alexandria database"}, "ground_state": {"method": "r²SCAN+rVV10", "program": "our DFT code", "energy_above_hull_meV_per_atom": 63, "magnetic_order": "none"}, "run_times": {"this_property": ["Our DFT code, r²SCAN+rVV10 single point with Bader charges (8 atoms, 432 k-points): 27 s on 4 vCPUs (AMD EPYC)."]}}